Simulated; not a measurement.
{"conductor": "WC (WC type)", "boundary": "(22-41) twin boundary", "disorientation_deg": 66, "series": ["The resistance of grain boundaries in WC (WC type): twins by 180° on planes through [1-100]", "The resistance of grain boundaries in WC (WC type): twins by 180° about the boundary's normal", "The resistance of the (22-41) twin boundary in WC type conductors"], "method": "Landauer transmission at zero bias between two semi-infinite perfect crystals, from plane-wave PAW DFT in our DFT code, in r²SCAN, PBEsol, LAK (the meta-GGA of Lebeda, Aschebrock and Kümmel) and PBEsol+SOC (with spin–orbit coupling), all on one structure. The junction's potential comes from a slab of 194 atoms, with about 25 Å or more of each crystal, k-points that span 57 Å or more, Fermi–Dirac occupations at 300 K and no search for lower electronic states. Each crystal's potential comes from a bulk run of its own. The plane waves fade out smoothly around 390 eV in r²SCAN, 390 eV in PBEsol, 570 eV in LAK and 390 eV in PBEsol+SOC. The conductance per area, G, is averaged over the electrons' energies at 300 K, with the atoms at rest, and is summed over 1,092 inequivalent k-points in r²SCAN, which the program refined. With G₁ and G₂ the perfect crystals' ballistic conductances, the specific resistance is 1/G − (1/G₁ + 1/G₂)/2, a formula that takes the arriving electrons' directions to be randomised. 1 fΩ m² is 10⁻¹⁵ Ω m². In r²SCAN, PBEsol, LAK and PBEsol+SOC we left out the program's second self-consistent run, at 300 K and on refined k-points.", "structure_found_by": "The clean boundary is flat, ordered and at 0 K. 2,034 trials on interatomic potentials, ranked by the learned potential PET-MAD, proposed its forms, at the crystal's own composition. r²SCAN relaxed the best in a periodic bicrystal, whose boundaries are about 12 Å apart, and this is the lowest that ended soundly, or the simplest that ties with it. It was then set between two perfect crystals at r²SCAN's lattice, which were held at the offset of that bicrystal's grains, and r²SCAN relaxed the 19 Å between them again, in a slab with about 7 Å or more of each.", "tests": "On 15 ordered grain boundaries in 11 conductors, 25 Å of each crystal in the slab changed the resistance by at most 0.5%. Relaxing a region about 10 Å thicker around each of those boundaries changed its resistance by at most 2%. As a second code, SIESTA with TBtrans repeated 200 of our smaller ordered boundaries in PBEsol, on the same structures and by the same formula. Of those, 95 had a guest, and 183 were drawn at random. It gave no result on 2 more. Our DFT code's whole resistance differed from SIESTA's by a median 1.3%, and by at most 20%.", "lab_check": "We found no usable measurement of the resistance of a boundary or fault in such a compound. On elemental metals' clean boundaries this method missed its lab check, as in earlier studies, since real polycrystals resisted up to several times as much.", "results": {"r²SCAN": {"specific_resistance_fOhm_m2": 13.9, "conductance_per_fOhm_m2": 0.05691, "perfect_crystal's_ballistic_conductance_per_fOhm_m2": 0.272, "percent_of_channels_reflected": 79.1, "program's_estimate_of_the_k_sum's_error_in_the_conductance_percent": 0.9}, "PBEsol": {"specific_resistance_fOhm_m2": 12.0, "conductance_per_fOhm_m2": 0.06528, "perfect_crystal's_ballistic_conductance_per_fOhm_m2": 0.304, "percent_of_channels_reflected": 78.5, "program's_estimate_of_the_k_sum's_error_in_the_conductance_percent": 0.9}, "LAK": {"specific_resistance_fOhm_m2": 16.0, "conductance_per_fOhm_m2": 0.04788, "perfect_crystal's_ballistic_conductance_per_fOhm_m2": 0.205, "percent_of_channels_reflected": 76.6, "program's_estimate_of_the_k_sum's_error_in_the_conductance_percent": 0.8}, "PBEsol+SOC": {"specific_resistance_fOhm_m2": 11.4, "conductance_per_fOhm_m2": 0.06654, "perfect_crystal's_ballistic_conductance_per_fOhm_m2": 0.274, "percent_of_channels_reflected": 75.8, "program's_estimate_of_the_k_sum's_error_in_the_conductance_percent": 0.8}}, "range_across_methods_as_percent_of_their_mean": 34.7, "resistivity_that_one_such_boundary_across_a_line_every_10_nm_would_add_uOhm_cm": {"r²SCAN": 139, "PBEsol": 120, "LAK": 160, "PBEsol+SOC": 114}, "copper_calculated_likewise": {"boundary": "Σ5 (210)[001] symmetric tilt boundary", "specific_resistance_fOhm_m2": {"r²SCAN": 0.142, "PBEsol": 0.14, "LAK": 0.146}, "this_boundary's_over_that": {"r²SCAN": 98, "PBEsol": 86, "LAK": 110}}, "the_boundary": {"about": "In r²SCAN, for the clean boundary in the periodic bicrystal. A bond joins unlike atoms within 2.75 Å. An atom is disturbed if its neighbours lie, as a root mean square, over a tenth of the shortest bond from their places in either grain.", "lattice_constants_A": [2.913, 2.913, 2.836], "energy_J_m2": 4.178, "excess_volume_A3_per_A2": 0.27, "repeat's_area_A2": 29.5, "the_boundary's_plane_is": "no mirror or glide plane", "disturbed_atoms_per_nm2": 54.2, "net_bonds_missing_per_nm2": 13.5, "shortest_distances_A": {"bicrystal": {"C–C": 2.46, "C–W": 2.02, "W–W": 2.67}, "bulk": {"C–C": 2.84, "C–W": 2.2, "W–W": 2.84}}}, "its_electrons": {"method": "r²SCAN", "percent_reflected_at_0.15_eV_below_the_Fermi_level_at_it_and_0.15_eV_above": [74, 80, 74], "least_and_most_Bader_charge_e": {"between_the_crystals": {"W": [1.13, 1.59], "C": [-1.5, -1.3]}, "in_the_lower_crystal": {"C": -1.49, "W": 1.49}}}, "structure": {"repeat_in_the_plane_A": [[5.0449, 0.0, 0.0], [2.5224, 5.8554, 0.0]], "lower_crystal": {"fills_the_heights_below_A": 2.836, "vectors_A": [[5.0449, 0.0, 0.0], [-2.5224, 5.8554, 0.0], [0.0, -2.7466, 0.7053]], "atoms_A": [["W", 3.623, 4.868, 4.423], ["C", 2.782, 3.857, 6.186]]}, "atoms_between_A": [["W", 6.146, 4.505, 3.011], ["C", 2.784, 3.133, 3.363], ["W", 1.102, 1.759, 3.717], ["C", 2.785, 0.386, 4.07], ["W", 3.626, 4.867, 4.422], ["C", 5.306, 3.493, 4.774], ["W", 3.624, 2.121, 5.128], ["C", 5.308, 0.749, 5.479], ["W", 6.148, 5.229, 5.832], ["C", 2.781, 3.855, 6.183], ["W", 1.101, 2.483, 6.539], ["C", 2.783, 1.113, 6.888], ["W", 3.621, 5.587, 7.237], ["C", 5.306, 4.213, 7.595], ["W", 3.62, 2.849, 7.957], ["C", 5.302, 1.481, 8.276], ["W", 3.617, 0.094, 8.636], ["C", 2.779, 4.56, 9.027], ["W", 6.13, 3.219, 9.382], ["C", 2.758, 1.866, 9.694], ["W", 1.093, 0.436, 10.029], ["C", 5.281, 4.97, 10.376], ["C", 5.155, 2.12, 10.853], ["W", 3.619, 3.569, 10.904], ["W", 3.637, 0.8, 11.371], ["C", 2.797, 5.431, 11.801], ["W", 1.297, 1.959, 12.481], ["C", 4.773, 3.444, 12.886], ["W", 6.436, 4.681, 13.145], ["C", 2.426, 0.38, 13.443], ["W", 3.948, 1.748, 13.938], ["C", 2.276, 3.07, 14.253], ["W", 3.949, 4.473, 14.545], ["C", 7.303, 5.821, 14.888], ["W", 1.432, 1.342, 15.265], ["C", 4.779, 2.741, 15.651], ["W", 6.47, 4.098, 15.985], ["C", 4.786, 5.462, 16.309], ["W", 3.943, 0.982, 16.688], ["C", 2.261, 2.356, 17.038], ["W", 3.944, 3.735, 17.387], ["C", 2.264, 5.105, 17.74], ["W", 1.422, 0.624, 18.088], ["C", 4.784, 1.997, 18.445], ["W", 6.465, 3.371, 18.798], ["C", 4.784, 4.746, 19.147], ["W", 3.943, 0.263, 19.501], ["C", 2.261, 1.635, 19.853], ["W", 3.944, 3.01, 20.207], ["C", 2.262, 4.383, 20.559], ["W", 3.944, 5.756, 20.912], ["C", 4.786, 1.274, 21.265]], "upper_crystal": {"fills_the_heights_above_A": 21.441, "vectors_A": [[-5.0449, 0.0, 0.0], [2.5224, -5.8554, 0.0], [0.0, 2.7466, 0.7053]], "atoms_A": [["W", 3.944, 0.987, 16.68], ["C", 4.785, 1.999, 18.443]]}}, "run_times": ["r²SCAN relaxation between two leads, in our DFT code (92 atoms): 129 s on 32 vCPUs (AMD EPYC 9755).", "r²SCAN transmission in our DFT code (194 atoms): 4,061 s on 32 vCPUs (Intel Xeon).", "PBEsol transmission in our DFT code (194 atoms): 2,317 s on 32 vCPUs (AMD EPYC).", "LAK transmission in our DFT code, in which at least one calculation stopped for want of memory (194 atoms): 1,357 s on 32 vCPUs (AMD EPYC 9755).", "LAK transmission in our DFT code (194 atoms): 239 s on one H100.", "PBEsol+SOC transmission in our DFT code (194 atoms): 1,314 s on one H100."]}